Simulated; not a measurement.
{"step": "ScCp2* + Al(CH3)2Cl2* → Sc(CH3)Cp2* + Al(CH3)Cl2*", "abbreviations": {"Cp": "cyclopentadienyl, C5H5"}, "face": "Al₃Sc(111)", "about": "Part of a network of reactions for the thermal atomic layer deposition of Al3Sc on itself. The slab was cut from the crystal at rev-vdW-DF2's lattice (a = 4.094 Å), and is 7.3 Å thick, with its lowest 50% of atoms held and Al and Sc outermost. In rev-vdW-DF2 it had the lowest surface energy of 9 endings of 5 low-index faces that aren't polar, each in its smallest cell, at chemical potentials midway between those of the film's equilibria with its two neighbouring solids. In rev-vdW-DF2's tests of this slab with Cl, CO and an adatom, a finer k-mesh than the energies' moved an energy of adsorption by up to 0.03 eV (2.3%), a wider cell (where the site was the same) by 0.04 eV (2.8%), and more held layers by 0.11 eV (7.6%), where the percentages are of those energies' mean size.", "method": "Plane-wave PAW DFT in our DFT code. rev-vdW-DF2 made the structures and vibrations, from starts that learned potentials proposed, and r²SCAN+rVV10, optB88-vdW and RPBE are single points on those structures. optB88-vdW is close kin to rev-vdW-DF2, so their agreement shows little, and RPBE has no dispersion, so it binds large fragments too weakly. A star marks what is adsorbed. Each fragment is alone in its cell on a clean face, where a film that grows is crowded and rough. Energies are electronic, with no zero-point energy unless they say so. The slab is Al84Sc28, with its lowest 56 atoms held, in a cell of 2.03 nm² by 25 Å, with a dipole correction. Its k-mesh is 2×2 shifted for structures and 2×2 shifted for energies, which are extrapolated from a Gaussian smearing of 0.2 eV. Each energy had a search for lower electronic states. rev-vdW-DF2's also tested for a magnet, and the other methods have spin only where it found one. Reactants and products are each at their lowest found, and apart, from runs that aren't among those timed here.", "search": "The learned potential PET-MAD began 36 scans and 80 guesses with the bonds half made, and refined the lowest.", "known_errors": ["Against 9 binding energies of H, O and small molecules on Ru, Rh and Ir, derived from measurements, the mean absolute error was 0.33 eV (29% of the mean size) in rev-vdW-DF2, 0.49 (43%) in r²SCAN+rVV10, 0.33 (29%) in optB88-vdW and 0.29 (25%) in RPBE. In rev-vdW-DF2, all of them were too strong. RPBE's error is mostly that of NH₃ and two alkanes, which it binds too weakly or not at all. In rev-vdW-DF2, 7 differences between them of over 0.2 eV (0.61 on average) were 25% off, and 100% had the right sign. So rev-vdW-DF2 missed our pass mark (0.2 eV and 25%, with differences under 50% off and 85% right in sign). Trends between faces are barely tested. No measured case had a halogen, a precursor or a large ligand, or was on Mo or a compound.", "In all 26 whole reactions that were checked against tabulated enthalpies (of metal halides, carbonyls and RuO₄), all four methods put the way from the gaseous precursor to the film too far uphill, by a mean 1.6 to 1.9 eV a molecule (47% to 57% of the mean size). Their spread doesn't show this error, and how it's shared among the steps is unknown.", "A random 162 steps were searched again on PET-MAD alone, about three times as hard and from another seed. In rev-vdW-DF2 its top was over 0.1 eV lower (about 14% of a typical barrier) in 24, and that much higher in 11. Only 10 of the lower ones were converged saddles that lead to the products, and those were at most 0.5 eV lower.", "As a test of the program alone, VASP made r²SCAN+rVV10 single points on the same structures for 1099 steps of smaller fragments without spin. Its barriers differed from our DFT code's by a mean 0.004 eV (0.6% of their mean size), and by at most 0.03."], "outcome": "Its barrier is unknown, which doesn't show that the step is slow. The search with the potential found no path from these reactants to these products.", "reaction_energy_eV": {"rev-vdW-DF2": -0.09, "r²SCAN+rVV10": -0.11, "optB88-vdW": -0.01, "RPBE": 0.27, "range": "0.38 eV, 317% of their mean size (0.10 eV without RPBE)", "signs": "differ, but only by RPBE's"}, "notes": ["Whatever has over nine atoms other than H is in a wider cell than the rest. Each energy is taken against its own cell's clean slab."], "doubts": ["Some of these results are doubtful; see the notes after them."], "notes_on_the_results": {"doubts": ["Sc(CH3)Cp2* has a ring that lies on the slab, and holds its Sc by only one carbon, so it's well on the way to splitting."]}, "run_times": ["a search for a fragment's poses with the learned potential PET-MAD (133 atoms): 1,210 s on 16 vCPUs (AMD EPYC).", "a search for a step's saddles with the learned potential PET-MAD (144 atoms): 4,581 s on 16 vCPUs (Intel Xeon)."]}